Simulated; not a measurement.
{"material": "amorphous Nb₄₄Ta₂₁W₁₈Ti₁₇ oxide", "family": "optical oxide films and glasses", "design": {"base": "Nb", "second": "Ti", "second_percent": 17, "third": "Ta", "third_percent": 21, "fourth": "W", "fourth_percent": 18}, "nominal_atomic_percent": {"Nb": 12.55, "O": 71.47, "Ta": 5.99, "Ti": 4.85, "W": 5.14}, "method": "One cell of this glass, which learned potentials quenched from the melt and DFT then relaxed. One cell's values scatter about the glass's. Springs kept the hot anions from pairing. So fast a quench leaves more disorder than a real glass has, and the composition may really crystallise or unmix. VASP then calculated the cells in r²SCAN+rVV10 at one k-point, without spin. A cell counts as relaxed if no force is over 0.15 eV/Å. A learned potential proposes how the ions follow a strain or a field, and directions in which it slides are pinned. That can leave one cell's modulus a fifth too high. The moduli are Voigt's averages, an upper bound. Neighbours are counted within 1.32 times the cation's usual distance to its three nearest anions, and their means are over the cations. The mean bond length averages each kind of bond's median. The formation energy is from the elements' crystals and molecules, whose runs had their own cutoff and k-meshes, with no correction. The electrons' responses are plain r²SCAN's. The spectrum is of independent electrons on a finer mesh, with the empty bands raised by HSE06's shift. Tauc's line is fitted where α is 30,000 to 200,000 per cm, and no gap is given where it ends well below the cells' lowest transitions. The index is at 633 nm, from ε∞ in a finite field, with that spectrum's dispersion.", "check_against_measurements": {"summary": "Against measurements on dense films and bulk glasses of oxides and oxynitrides, this method's mean error, and its root-mean-square error in a change, were: density 1% low and 5% (45 cases); Young's modulus 18% low and 21% (29 cases); index 1% high and 3% (34 cases); dielectric constant κ 3% low and 37% (76 cases); Tauc gap 13% low and 23% (31 cases, and 1 with no value). Over amorphous materials of all sorts, they were 1% high and 2% for 50 bond lengths, and 1% high and 13% for 53 coordination numbers. No formation energy or thermal conductivity was compared.", "properties": {"density": {"bar": "met", "least_change_taken_as_resolved": "12%"}, "Young's modulus": {"bar": "missed, with an error in a change of 21% (23% among films), against a bar of 11% and 64% for predicting no change", "least_change_taken_as_resolved": "26%"}, "refractive index": {"bar": "missed, with an error in a change of 4.1% among films, against a bar of 3.5% and 19% for predicting no change", "least_change_taken_as_resolved": "7%"}, "dielectric constant κ": {"bar": "missed, with an error in a change of 37% (45% among films), against a bar of 15% and 90% for predicting no change", "least_change_taken_as_resolved": "57%"}, "Tauc gap": {"bar": "missed, with an error in a change of 23%, against a bar of 9% and 39% for predicting no change", "least_change_taken_as_resolved": "26%"}, "mean bond length": {"bar": "missed, with an error in a change of 2.7% among films, against a bar of 2% and 22% for predicting no change", "least_change_taken_as_resolved": "4%"}, "mean coordination number": {"bar": "missed, with an error in a change of 13% (15% among films), against a bar of 10% and 69% for predicting no change", "least_change_taken_as_resolved": "17%"}}}, "atoms_in_the_cell": {"Nb": 12, "O": 70, "Ta": 6, "Ti": 5, "W": 5}, "density_g_per_cm3": 5.234, "youngs_modulus_gpa": 79.527, "mean_coordination": 5.643, "mean_bond_length_angstrom": 1.934, "formation_energy_ev_per_atom": -2.827, "bulk_modulus_gpa": 65.438, "shear_modulus_gpa": 30.647, "failures": [], "structure_from_the_learned_potential": {"cubic_cell_side_angstrom": 11.258, "positions_angstrom": {"Nb": [[0.74, 5.362, 1.428], [4.697, 6.216, 2.147], [3.037, 6.473, 5.058], [3.439, 0.834, 10.824], [1.637, 3.912, 9.391], [1.934, 1.946, 2.722], [5.032, 9.496, 1.4], [6.651, 10.133, 5.568], [9.855, 10.452, 7.457], [11.038, 1.412, 9.8], [9.935, 6.777, 4.284], [0.234, 6.821, 7.473]], "O": [[3.32, 0.933, 6.128], [8.279, 10.602, 6.494], [7.557, 3.698, 1.722], [0.34, 10.948, 8.665], [2.56, 10.261, 10.097], [1.565, 3.674, 2.192], [7.413, 6.937, 8.717], [11.116, 0.643, 0.17], [9.266, 1.66, 1.788], [4.229, 7.077, 6.234], [10.999, 10.961, 6.007], [2.89, 6.309, 1.758], [10.951, 8.501, 4.594], [1.573, 4.781, 10.988], [3.657, 1.678, 3.455], [10.304, 4.832, 1.166], [5.016, 4.745, 0.918], [9.053, 7.263, 2.232], [1.199, 5.322, 8.196], [10.335, 6.206, 6.091], [11.013, 3.273, 9.655], [5.284, 10.578, 7.483], [3.142, 8.991, 1.354], [8.26, 7.465, 4.558], [2.492, 4.657, 5.595], [5.047, 7.489, 0.249], [8.391, 4.201, 8.534], [9.022, 7.771, 10.665], [0.518, 9.567, 2.313], [6.804, 2.944, 10.35], [9.291, 5.091, 3.597], [6.639, 9.079, 9.962], [5.595, 5.507, 9.625], [2.116, 10.629, 4.255], [4.738, 10.762, 0.01], [4.326, 5.578, 3.857], [1.62, 2.817, 7.498], [2.539, 7.828, 3.866], [1.571, 2.342, 4.717], [6.381, 8.537, 6.62], [8.175, 5.417, 11.108], [8.942, 1.79, 10.463], [8.985, 10.21, 9.347], [9.649, 1.297, 8.175], [7.011, 9.078, 1.216], [2.679, 9.666, 7.273], [6.802, 1.787, 7.839], [4.407, 3.009, 6.632], [4.157, 1.214, 8.951], [4.366, 2.302, 0.136], [0.774, 7.182, 0.714], [2.409, 0.906, 1.156], [3.551, 3.881, 9.43], [4.277, 8.056, 8.724], [1.566, 7.146, 6.291], [7.116, 9.586, 3.926], [9.23, 10.238, 0.794], [10.438, 8.706, 7.455], [10.233, 6.213, 9.024], [5.751, 0.604, 5.321], [4.554, 9.606, 5.228], [1.138, 8.012, 9.002], [4.79, 10.66, 2.788], [5.301, 7.967, 2.773], [6.714, 1.015, 1.154], [0.459, 6.381, 3.105], [6.855, 6.144, 2.399], [1.726, 1.796, 9.921], [9.712, 10.703, 3.49], [0.401, 0.857, 2.963]], "Ta": [[5.116, 3.9, 10.543], [1.675, 8.107, 2.106], [3.868, 11.236, 4.442], [0.128, 10.272, 4.251], [5.638, 7.422, 9.758], [5.027, 1.196, 7.321]], "Ti": [[7.391, 7.926, 2.876], [8.196, 2.361, 8.791], [4.637, 8.807, 6.987], [8.563, 5.401, 1.967], [10.241, 0.126, 1.859]], "W": [[1.685, 9.667, 8.714], [8.301, 9.323, 10.786], [7.846, 2.218, 0.766], [8.571, 5.791, 9.434], [2.624, 2.894, 6.077]]}}, "structure_relaxed_by_dft": {"cubic_cell_side_angstrom": 11.242, "positions_angstrom": {"Nb": [[0.76, 5.343, 1.458], [4.682, 6.215, 2.104], [3.068, 6.424, 5.014], [3.326, 0.768, 10.811], [1.623, 3.901, 9.391], [1.924, 1.927, 2.784], [4.974, 9.464, 1.349], [6.657, 10.069, 5.573], [9.877, 10.697, 7.47], [11.011, 1.426, 9.833], [9.945, 6.825, 4.348], [0.366, 6.84, 7.536]], "O": [[3.295, 0.89, 6.121], [8.333, 10.501, 6.474], [7.577, 3.679, 1.736], [0.343, 11.167, 8.651], [2.308, 10.31, 10.032], [1.575, 3.643, 2.206], [7.386, 6.918, 8.691], [11.136, 0.65, 0.209], [9.248, 1.582, 1.807], [4.249, 7.044, 6.192], [10.982, 11.086, 5.97], [2.854, 6.265, 1.768], [11.014, 8.547, 4.596], [1.522, 4.823, 10.961], [3.655, 1.787, 3.549], [10.305, 4.782, 1.23], [4.987, 4.7, 0.935], [9.044, 7.274, 2.186], [1.227, 5.271, 8.123], [10.296, 6.388, 6.171], [10.98, 3.294, 9.57], [5.297, 10.515, 7.451], [3.116, 8.954, 1.371], [8.27, 7.54, 4.529], [2.516, 4.593, 5.534], [5.013, 7.451, 0.241], [8.358, 4.204, 8.499], [8.998, 7.747, 10.624], [0.49, 9.607, 2.256], [6.811, 2.919, 10.345], [9.287, 5.15, 3.65], [6.599, 9.047, 9.915], [5.617, 5.448, 9.639], [2.145, 10.687, 4.158], [4.645, 10.654, 11.151], [4.373, 5.561, 3.82], [1.649, 2.774, 7.516], [2.564, 7.811, 3.856], [1.478, 2.271, 4.756], [6.362, 8.485, 6.574], [8.204, 5.403, 11.094], [8.949, 1.79, 10.456], [8.97, 10.159, 9.27], [9.57, 1.305, 8.139], [6.992, 9.059, 1.167], [2.63, 9.636, 7.296], [6.755, 1.771, 7.852], [4.403, 2.967, 6.636], [4.095, 1.153, 8.934], [4.35, 2.222, 0.093], [0.745, 7.178, 0.742], [2.431, 0.863, 1.24], [3.543, 3.87, 9.422], [4.286, 7.985, 8.662], [1.603, 7.088, 6.242], [7.053, 9.6, 3.889], [9.198, 10.216, 0.742], [10.969, 8.989, 7.687], [10.23, 6.238, 8.977], [5.738, 0.569, 5.317], [4.513, 9.579, 5.203], [1.403, 7.825, 9.058], [4.761, 10.686, 2.719], [5.292, 7.979, 2.744], [6.679, 0.988, 1.137], [0.462, 6.402, 3.128], [6.854, 6.156, 2.388], [1.718, 1.874, 10.012], [9.687, 10.635, 3.484], [0.349, 0.855, 2.986]], "Ta": [[5.085, 3.836, 10.548], [1.615, 8.104, 2.141], [3.933, 11.238, 4.39], [0.157, 10.337, 4.256], [5.623, 7.362, 9.721], [4.974, 1.165, 7.322]], "Ti": [[7.381, 7.946, 2.825], [8.091, 2.409, 8.828], [4.585, 8.789, 6.95], [8.576, 5.411, 1.996], [10.249, 0.031, 1.848]], "W": [[1.495, 9.569, 8.631], [8.259, 9.3, 10.728], [7.856, 2.182, 0.801], [8.574, 5.793, 9.416], [2.614, 2.834, 6.058]]}}, "run_times": ["melt and quench on the learned potential PET-MAD-S 1.6 (with VASP's single points, to correct its pressure), 6 runs (98 to 102 atoms): 4,265 to 7,280 s each on 4 vCPUs (AMD EPYC, Intel Xeon).", "r²SCAN+rVV10 relaxation in VASP, 6 runs (98 to 102 atoms): 757 to 4,707 s each on 16 vCPUs (AMD EPYC, Intel Xeon).", "r²SCAN response to a field in VASP, 4 runs (98 to 102 atoms): 2,577 to 5,970 s each on 16 vCPUs (AMD EPYC, Intel Xeon).", "r²SCAN response to a field in VASP (again, by damped steps, as the Born charges had missed their sum rule), 3 runs (98 to 102 atoms): 6,529 to 11,676 s each on 16 vCPUs (AMD EPYC).", "r²SCAN+rVV10 force constants in VASP, 4 runs (98 to 102 atoms): 975 to 1,585 s each on 16 vCPUs (AMD EPYC, Intel Xeon).", "r²SCAN+rVV10 elastic constants in VASP, 6 runs (98 to 102 atoms): 1,359 to 2,077 s each on 16 vCPUs (AMD EPYC, Intel Xeon).", "HSE06 levels in VASP, 4 runs (98 to 102 atoms): 283 to 361 s each on 16 vCPUs (AMD EPYC).", "r²SCAN optical spectrum in VASP, 4 runs (98 to 102 atoms): 725 to 1,164 s each on 16 vCPUs (AMD EPYC, Intel Xeon)."]}